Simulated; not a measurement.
{"formula": "Ca2TiNbO6", "space_group": "P2_1/m", "property": "refractive index and optical absorption", "method": {"name": "r²SCAN+U by independent particles, moved to HSE06's gap, without excitons, local fields, phonons or spin–orbit coupling", "program": "dft", "known_error": "We have no test on magnets, and in our tests on 54 other crystals with direct gaps over 1.2 eV, it missed the refractive index measured below the gap by 3% on average."}, "notes": ["HSE06 can hold up moments and open a false gap in a compound that is really a metal, as many with one d electron or a mixed valence are.", "The onsets share the error of HSE06's gap. In our tests on seven magnetic oxides of Ti or V, HSE06's gap was 0.9 to 2.2 eV wider than the measured one.", "The remaining notes are on the crystal's structure and ground state.", "r²SCAN+U can choose the wrong magnetic order, or give one to a crystal that really has none.", "A U can give moments to a compound with one d electron that really has none, as it does the metal SrVO₃, and VO₂, whose ions really pair."], "caution": "Some of these results are doubtful; see the notes after them.", "values": {"refractive_index_at_long_wavelengths": 2.36, "electronic_permittivity": 5.57, "refractive_index_at_589_nm": 2.41, "refractive_index_at_589_nm_by_polarisation": {"at 25° from a": 2.26, "along b": 1.99, "at 26° from c": 2.96}, "birefringence_at_long_wavelengths": 0.3, "birefringence_at_589_nm": 0.961, "abbe_number": null, "onset_of_direct_absorption_at_1_per_μm_eV": 1.55, "onset_above_band_gap_eV": 0.42, "onset_of_direct_absorption_at_10_per_μm_eV": 1.76, "direct_absorption_at_589_nm_per_μm": 17, "efficiency_of_an_ideal_solar_cell_0.5_μm_thick_by_direct_absorption_percent": 22.3}, "structure": {"cell": {"a": 5.468, "b": 7.71, "c": 5.642, "beta": 90.23}, "sites": [["Ca", "2e", 0.014, 0.25, 0.4393], ["Ca", "2e", 0.4852, 0.25, 0.9535], ["Ti", "2a", 0, 0, 0], ["Nb", "2d", 0.5, 0, 0.5], ["O", "2e", 0.5978, 0.25, 0.5305], ["O", "2e", 0.9077, 0.25, 0.0247], ["O", "4f", 0.2112, 0.0489, 0.6985], ["O", "4f", 0.3037, 0.0509, 0.2135]], "relaxed_in": "r²SCAN+U (U = 1.4 eV on Ti)", "starting_structure": "a calculated one from the Open Quantum Materials Database"}, "ground_state": {"method": "r²SCAN+U", "program": "dft", "energy_above_hull_meV_per_atom": 12, "magnetic_order": "antiferromagnetic"}, "notes_on_the_results": {"notes": ["Every transition is moved up by 0.70 eV, which makes the least direct gap 1.21 eV, as in HSE06. The band gap in HSE06 is 1.13 eV, and without phonons nothing is absorbed between the two.", "The transition across r²SCAN+U's least direct gap is forbidden or nearly so: its Kane energy 2|p|²/m is under 0.01 eV. No transition at that point up to 3.0 eV higher has a mean Kane energy of 1 eV.", "Direct absorption that is under 1 per μm, but can still matter in a thick piece, begins at the least direct gap of 1.21 eV.", "Some polarisation reaches 1 per μm at 1.42 eV, and at 1.62 eV all of them do, a spread of 0.20 eV. The first polarisation lies at 43° from c and the last at 45° from c, 88° apart.", "Up to 8 eV, the mean ε₂, smoothed, has peaks of 3.4 at 2.4 eV and 6.6 at 6.1 eV.", "Light of 589 nm lies above the direct gap, so the index there is the real part of a complex one, which we haven't tested and which can change fast with the wavelength. The mean index doesn't rise from 656 nm to 486, where it is 2.46 and 1.69, so it has no Abbe number.", "Sunlight (AM1.5G) offers 43.4 mA/cm² above the band gap of 1.13 eV, of which a film 500 nm thick on a mirror, with no reflection at its front, absorbs 29.4 by direct transitions. With only the radiative loss of a perfect absorber with that gap, a film's efficiency would be 22.3%. That is as uncertain as the absorption near the edge.", "The shift exceeds the gap that it corrects, so the strength of the absorption near the edge is uncertain. Where that absorption is strong, the index is uncertain too, even at long wavelengths. In a magnet one shift for all transitions is crude, and those within an ion's own shell, which colour many such crystals, are missing."]}, "run_times": {"this_property": ["HSE06 single point with band energies (40 atoms, 16 k-points, bands at 6 k-points, spin-polarised): 2.8 min on 16 vCPUs (AMD EPYC).", "r²SCAN+U single point with independent-particle optics, 2 runs (40 atoms, 105 k-points, spin-polarised): 1.8 min (1 k-point for the optics, 130 empty bands) and 79 min (188 empty bands) on 16 vCPUs (AMD EPYC).", "Together these used 22 vCPU-hours."]}}